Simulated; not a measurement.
{"material": "amorphous In₂₀As₈Te₇₂", "family": "infrared chalcogenide glasses", "design": {"base": "Te", "second": "As", "second_percent": 8, "third": "In", "third_percent": 20, "fourth": null, "fourth_percent": 0}, "nominal_atomic_percent": {"As": 8.0, "In": 20.0, "Te": 72.0}, "method": "A learned potential (a NEP) cooled 6 melts of about 100 atoms (starting temperature 1200 K) at 0.7 K/ps, under 0.3 GPa, and another, PET-MAD, annealed them. r²SCAN+rVV10 then relaxed each glass's atoms and volume at 0 K. The melts were cooled under a load, which was chosen to bring six trial glasses near their measured densities. So fast a quench leaves more disorder than a real glass has, and the composition may really crystallise or unmix. The cells were relaxed in r²SCAN+rVV10 at one k-point, without spin, first by VASP and then more tightly by our DFT code, which moved a cell's atoms by up to 0.17 Å. The density, the neighbours, the spectrum and HSE06's levels are our DFT code's, of the cells as it left them. The moduli, the formation energy and any dielectric constant are VASP's, of the cells as VASP had left them. A cell counts as relaxed if no force is over 0.15 eV/Å. A learned potential proposes how the ions follow a strain or a field, and directions in which it slides are pinned. That can leave one cell's modulus a fifth too high. The moduli are Voigt's averages, an upper bound. Neighbours are counted within 0.4 Å of the sum of their covalent radii but not across four-membered rings, and their means are over the atoms. The mean bond length averages each kind of bond's median. The formation energy is from the elements' crystals and molecules, whose runs had their own cutoff and k-meshes, with no correction. The electrons' responses are plain r²SCAN's. The spectrum is our DFT code's, of independent electrons on a 2×2×2 mesh, with the empty bands raised by HSE06's shift. Tauc's line is fitted where α is 100,000 to 400,000 per cm. The index is at 1550 nm, from that spectrum alone. The index leaves out the defects' absorption, below the Tauc gap or under 0.25 eV in r²SCAN. From that cut up to the foot of the range of Tauc's fit, or to 0.2 eV above the cut if that is higher, ε₂ is capped by a curve of Tauc's form, (1 − cut/E)², which is scaled to meet the spectrum there, so that ε₂ falls to zero with no step. That shape is a choice. The index's standard error holds the cut and the cap still. A nearly gapless cell's index can be a fifth from the others'. The gap between a cell's HSE06 levels is left out where its gap at Γ in r²SCAN+rVV10 is under 0.25 eV, as such a cell may have a lower state with spin. In plain r²SCAN the mean gap of the cells whose HSE06 gaps are given is 0.66 eV at Γ, but 0.51 eV on the spectrum's mesh, so a gap at Γ can overstate a cell's band gap.", "check_against_measurements": {"summary": "Against measurements on chalcogenide films and glasses, this method's mean error, and its root-mean-square error in a change, were: density 3% low and 4% (32 cases, and 1 with no value); Young's modulus 14% low and 20% (32 cases); index 7% high and 11% (18 cases); dielectric constant κ 4% high and 24% (8 cases, and 2 with no value); Tauc gap 22% low and 29% (27 cases). Over amorphous materials of all sorts, they were 1% high and 2% for 50 bond lengths, and 1% high and 13% for 53 coordination numbers. Between like materials the Tauc gap did no better than predicting no change. There were too few cases to judge dielectric constant κ. No formation energy or thermal conductivity was compared. The check didn't have the cap on the spectrum, or our DFT code's relaxation, spectra and levels, so the errors with those are untested.", "properties": {"density": {"bar": "met", "least_change_taken_as_resolved": "10%"}, "Young's modulus": {"bar": "missed, with an error in a change of 20%, against a bar of 13% and 44% for predicting no change", "least_change_taken_as_resolved": "22%"}, "refractive index": {"bar": "missed, with an error in a change of 11%, against a bar of 3.5% and 22% for predicting no change", "least_change_taken_as_resolved": "13%"}, "mean bond length": {"bar": "missed, with an error in a change of 2.7% among films, against a bar of 2% and 22% for predicting no change", "least_change_taken_as_resolved": "4%"}, "mean coordination number": {"bar": "missed, with an error in a change of 13% (15% among films), against a bar of 10% and 69% for predicting no change", "least_change_taken_as_resolved": "17%"}}, "failed": {"Tauc gap, between like materials": "an error in a change of 29%, against a bar of 9% and 24% for predicting no change"}}, "density_g_per_cm3": {"mean": 5.739, "standard_error": 0.018, "cells": 6}, "youngs_modulus_gpa": null, "refractive_index": {"mean": 4.185, "standard_error": 0.07, "cells": 6}, "static_dielectric_constant": {"mean": 28.187, "standard_error": 0.721, "cells": 2}, "tauc_gap_ev": {"mean": 0.763, "standard_error": 0.03, "cells": 6}, "mean_coordination": {"mean": 2.887, "standard_error": 0.03, "cells": 6}, "mean_bond_length_angstrom": {"mean": 2.822, "standard_error": 0.008, "cells": 6}, "formation_energy_ev_per_atom": {"mean": -0.1, "standard_error": 0.004, "cells": 6}, "reuss_lower_bound_on_youngs_modulus_gpa": null, "neighbours": {"As": {"As": {"number": 0.292, "median_distance_angstrom": 2.526}, "Te": {"number": 2.833, "median_distance_angstrom": 2.66}}, "In": {"Te": {"number": 4.2, "median_distance_angstrom": 2.852}}, "Te": {"As": {"number": 0.315, "median_distance_angstrom": 2.66}, "In": {"number": 1.167, "median_distance_angstrom": 2.852}, "Te": {"number": 1.014, "median_distance_angstrom": 2.861}}}, "spectrum": {"note": "Near and below the gap it includes the defect states that so fast a quench leaves. There one cell's transition can dominate, and so coarse a mesh can exaggerate it.", "photon_energy_ev": [0.3, 0.8, 1.3, 1.8, 2.3, 2.8, 3.3, 3.8], "epsilon_2": [0.0, 1.767, 7.428, 13.718, 16.399, 16.288, 14.118, 11.119]}, "each_cells_hse06_gap_between_levels_at_gamma_ev": [0.906, 1.029, null, 0.937, 1.021, null], "hse06_shift_of_the_spectrum_ev": 0.312, "each_cells_refractive_index": [4.148, 4.157, 4.508, 4.069, 4.142, 4.066], "notes_on_the_results": {"why_null": "Values of youngs_modulus_gpa and reuss_lower_bound_on_youngs_modulus_gpa that aren't known to be sound are left out.", "remarks": ["Cell 1 gave no response to a field. The electrons didn't reach self-consistency.", "Cell 3 gave no response to a field. As VASP had left it, its gap in r²SCAN is under 0.25 eV, which is too narrow for a finite field.", "HSE06's highest filled and lowest empty levels at Γ may be a defect's.", "HSE06's shift is how much further apart it puts the six levels on each side of the gap, on average, than r²SCAN does.", "Tauc's line is fitted to the cells' mean r²SCAN spectrum of independent electrons, raised by HSE06's shift, where α is 100,000 to 400,000 cm⁻¹.", "The cells that have a spectrum have a mean density of 5.739 g/cm³.", "These cells' mean spectrum absorbs at the index's wavelength (α is about 20,000 cm⁻¹, before any cap), so that figure is the real part.", "The index depends on the place and the shape of its cut. With a linear ramp from 0.2 eV below the cut to 0.2 eV above it, in place of the cap, it would be 4.239."]}, "run_times": ["melt and quench on a learned NEP in LAMMPS, and an anneal on PET-MAD-S 1.6, 6 runs (100 atoms): 809 to 881 s each on 4 vCPUs (AMD EPYC).", "r²SCAN+rVV10 relaxation in our DFT code, 6 runs (100 atoms): 117 to 280 s each on 8 vCPUs (AMD EPYC, Intel Xeon).", "r²SCAN optical spectrum and HSE06 levels in our DFT code, 6 runs (100 atoms): 138 to 162 s each on 16 vCPUs (AMD EPYC)."]}